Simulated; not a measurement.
{"formula": "BaPb2CdBr8", "space_group": "P2/m", "property": "electric field gradients and quadrupole couplings", "method": {"name": "r²SCAN+rVV10", "program": "dft", "known_error": "In our tests on 74 crystals, 83 quadrupole couplings of various elements lay typically 10% from the measured ones, and within 25% four times in five, though small ones can be far off."}, "notes": ["The gradients are for atoms at rest. Vzz is the tensor's principal value of largest size. A coupling is the size of eQVzz/h, for the isotope's tabulated quadrupole moment Q (Stone, IAEA, INDC(NDS)-0833, 2021). A site's number counts its element's sites in the structure's order.", "Spin–orbit coupling is left out, which can move the gradients at and beside Pb. In our tests it moved some heavy elements' by next to nothing, and Bi's in Bi₂Se₃ by over half.", "We haven't compared a gradient at Pb with measurement, so the known error doesn't cover it.", "The remaining notes are on the crystal's structure and ground state.", "Without spin–orbit coupling, the gap in r²SCAN+rVV10 of a halide of Tl or Pb is typically about 10% too narrow.", "With spin–orbit coupling a gap in r²SCAN+rVV10 is usually too narrow, so it needn't be nearer the real one than the gap without."], "caution": "Some of these results are doubtful; see the notes after them.", "values": {"sites": {"Ba": {"Vzz_1e21_V_per_m2": 6.21, "asymmetry": 0.62, "isotope": "137Ba", "quadrupole_coupling_size_MHz": 35.4, "highest_NQR_line_MHz": 18.8}, "Pb": {"Vzz_1e21_V_per_m2": 4.14, "asymmetry": 0.85}, "Cd": {"Vzz_1e21_V_per_m2": 3.25, "asymmetry": 0.14}, "Br1": {"Vzz_1e21_V_per_m2": -10.8, "asymmetry": 0.78, "Vzz_axis": "at 82° to its shortest bond (to Pb)", "isotope": "79Br", "quadrupole_coupling_size_MHz": 80.4, "highest_NQR_line_MHz": 44.1}, "Br2": {"Vzz_1e21_V_per_m2": -20.6, "asymmetry": 0.85, "Vzz_axis": "at 77° to its shortest bond (to Cd)", "isotope": "79Br", "quadrupole_coupling_size_MHz": 154, "highest_NQR_line_MHz": 85.5}, "Br3": {"Vzz_1e21_V_per_m2": 19.0, "asymmetry": 0.67, "Vzz_axis": "at 18° to its shortest bond (to Cd)", "isotope": "79Br", "quadrupole_coupling_size_MHz": 142, "highest_NQR_line_MHz": 76.3}}}, "structure": {"cell": {"a": 6.776, "b": 9.023, "c": 6.978, "beta": 90.56}, "sites": [["Ba", "1a", 0, 0, 0], ["Pb", "2l", 0.5, 0.2654, 0.5], ["Cd", "1b", 0, 0.5, 0], ["Br", "2m", 0.2561, 0, 0.6223], ["Br", "2n", 0.2291, 0.5, 0.6613], ["Br", "4o", 0.2484, 0.282, 0.1408]], "relaxed_in": "r²SCAN+rVV10", "starting_structure": "a calculated one from the Alexandria database"}, "ground_state": {"method": "r²SCAN+rVV10", "program": "dft", "energy_above_hull_meV_per_atom": 81, "magnetic_order": "none"}, "notes_on_the_results": {"notes": ["By Löwdin's projections, Br1's p orbital along the axis of Vzz holds 1.90 electrons, and the two across it 1.77 each on average; Br2's p orbital along the axis of Vzz holds 1.94 electrons, and the two across it 1.77 each on average; Br3's p orbital along the axis of Vzz holds 1.75 electrons, and the two across it 1.88 each on average. These counts move charge from anions to cations, so they compare only between sites with like neighbours, and to about 0.03 electron. In our tests an imbalance of under 0.2 electron followed the gradient poorly.", "Where the asymmetry is near 1, Vzz's sign and axis say little."]}, "run_times": {"this_property": ["r²SCAN+rVV10 single point with electric field gradients (12 atoms, 96 k-points): 17 s on 16 vCPUs (Intel Xeon).", "r²SCAN+rVV10 single point (12 atoms, 96 k-points): 8 s on 16 vCPUs (AMD EPYC).", "Together these used 6.7 vCPU-minutes."]}}